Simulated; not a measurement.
{"molecule": "MoI2", "what": "The cross section and rate for the ionisation of molybdenum diiodide by electrons, with its polarisability, in the gas", "formula": "I2Mo", "about": "Each species is calculated as one molecule in vacuum, in its lowest form found. Molecules are chosen to fill series, and some have never been made.", "series": ["The ions of MI2, in the gas", "The ions of MoX2, in the gas", "The ions of MoOₙI2, in the gas", "The ions of MoCl₂₋ₙIₙ, in the gas", "The ions of MoIₙ, in the gas"], "method": {"structure": "The lowest form found of the neutral, a quintet, from starts that the learned potential OrbMol-v2 proposed. It was relaxed in ωB97X-D3(BJ), in PySCF.", "cross_section": "The binary-encounter-Bethe (BEB) model of Kim and Rudd (Phys. Rev. A 50, 3954), a formula with no fitted constant, on the binding and kinetic energies of Hartree–Fock orbitals from PySCF 2.15.1. Those are in def2-TZVP. The level with the largest share (74%) of the orbital that ωB97X-D3(BJ)'s ion lacks is moved to ωB97M-V's vertical ionisation energy, as is any that lies above that, and the others keep Hartree–Fock's energies, which are often too deep. The rates depend strongly on those levels, so they're rougher than the peak. It's the total over all the ions that a collision gives, but leaves out excitation followed by autoionisation. Orbitals of like energies are listed together. Atoms beyond Ne have that basis uncontracted, and SBKJC core potentials, after Huo and Kim (Chem. Phys. Lett. 319, 576). Ionisation from those cores is left out.", "on_G₀W₀'s_levels": "The same sum, on ωB97X-D3(BJ)'s orbitals in that basis, with their binding energies from PySCF's G₀W₀ (density-fitted, by analytic continuation), and with no level moved. Each estimates a band of the photoelectron spectrum, without spin–orbit coupling, though beyond about 20 eV a real band often breaks up into satellites. Levels that DFT puts deeper than 40 eV only keep DFT's energies, and are marked so. A level's make-up is Löwdin's, in the free atoms' orbitals. Each spin has levels of its own, which only roughly stand for the ion's multiplets.", "dipole_and_polarisability": "ωB97M-V without its VV10 term, in PySCF, with all electrons in x2c-TZVPPall and diffuse functions. The polarisability is the electronic part alone, from the dipole in small static fields."}, "checks_against_measurements": ["On 1 measured peak cross section of a transition metal's compound, BEB on Hartree–Fock's levels is off by 0.30 Å² (2.0%), but that is too few to judge. BEB on G₀W₀'s levels is off by 9.7%.", "The rates, and the cross sections away from the peak, aren't checked.", "On 23 measured first photoelectron bands of transition metals' compounds (mostly closed shells), G₀W₀ is off by a mean of 0.25 eV (2.6%) and at most 0.7 eV, which passes the limit of 5% that was set beforehand. Their deeper levels aren't checked.", "On 16 measured polarisabilities (of hydrides, halides, three metallocenes and OsO4), ωB97M-V is off by a mean of 0.31 Å³ (3.6%), which passes the limit of 6% that was set beforehand, as do its trends. It had no case like this one, so this counts as unchecked."], "vertical_ionisation_energy_eV": {"ωB97M-V": 8.36, "PBE0-D3(BJ)": 8.13, "r²SCAN-D4": 7.96, "B2GP-PLYP-D3(BJ)": 7.98, "CCSD(T)": 8.05}, "Hartree–Fock_orbitals_[binding_eV,kinetic_eV,electrons]": [[9.2, 23.8, 1, "moved to the ionisation energy"], [9.6, 20.2, 1], [10.1, 16.7, 1], [10.2, 12.9, 4], [10.5, 12.6, 1], [10.7, 23.7, 1], [11.2, 17.4, 1], [11.4, 21.2, 1], [11.9, 15.5, 1], [12.7, 43.8, 1], [12.8, 49.7, 1], [13.4, 44.5, 1], [13.8, 41.0, 1], [23.9, 11.1, 4], [47.0, 51.3, 1], [48.3, 50.6, 2], [54.9, 49.6, 3], [80.0, 33.1, 1], [85.3, 32.3, 1]], "BEB_cross_section_Å²": {"10 eV": 0.243, "12 eV": 1.88, "15 eV": 4.98, "20 eV": 8.94, "30 eV": 13.1, "50 eV": 15.4, "70 eV": 15.2, "100 eV": 14.0, "200 eV": 10.4, "500 eV": 5.8, "1000 eV": 3.45}, "its_peak": {"eV": 56, "Å²": 15.4}, "BEB_rate_coefficient_for_Maxwellian_electrons_m³_per_s": {"kT = 2 eV": {"value": 9e-16, "with_the_methods'_highest_and_lowest_ionisation_energies": [9e-16, 9.6e-16]}, "kT = 3 eV": {"value": 6.2e-15, "with_the_methods'_highest_and_lowest_ionisation_energies": [6.2e-15, 6.5e-15]}, "kT = 5 eV": {"value": 3.4e-14, "with_the_methods'_highest_and_lowest_ionisation_energies": [3.4e-14, 3.4e-14]}, "kT = 10 eV": {"value": 1.4e-13, "with_the_methods'_highest_and_lowest_ionisation_energies": [1.4e-13, 1.4e-13]}}, "on_G₀W₀'s_levels": {"G₀W₀_levels_[binding_eV,kinetic_eV,electrons,make-up]": [[8.3, 34.8, 1, "61% I 5p, 39% Mo 4d"], [8.7, 30.3, 1, "46% I 5p, 34% Mo 4d"], [9.3, 34.2, 1, "52% I 5p, 47% Mo 4d"], [9.4, 39.7, 1, "65% Mo 4d, 26% I 5p"], [9.9, 13.5, 4, "95% I 5p"], [10.1, 13.2, 1, "93% I 5p"], [10.5, 31.2, 1, "52% Mo 4d, 47% I 5p"], [10.7, 19.4, 1, "81% I 5p"], [10.8, 28.8, 1, "50% I 5p, 45% Mo 4d"], [11.0, 22.9, 1, "70% I 5p, 27% Mo 4d"], [11.0, 31.9, 1, "60% Mo 4d, 39% I 5p"], [11.3, 16.6, 1, "78% I 5p"], [11.9, 26.7, 1, "54% I 5p, 40% Mo 4d"], [20.7, 11.2, 4, "92% I 5s"], [44.1, 50.8, 2, "100% Mo 4p", "DFT's"], [44.7, 49.9, 1, "99% Mo 4p", "DFT's"], [47.4, 50.0, 3, "100% Mo 4p", "DFT's"], [71.8, 33.2, 1, "99% Mo 4s", "DFT's"], [74.3, 33.0, 1, "99% Mo 4s", "DFT's"]], "BEB_cross_section_Å²": {"10 eV": 0.439, "12 eV": 2.57, "15 eV": 6.09, "20 eV": 10.3, "30 eV": 14.9, "50 eV": 17.2, "70 eV": 17.0, "100 eV": 15.6, "200 eV": 11.5, "500 eV": 6.42, "1000 eV": 3.81}, "its_peak": {"eV": 56, "Å²": 17.3}, "BEB_rate_coefficient_for_Maxwellian_electrons_m³_per_s": {"kT = 2 eV": 1.2e-15, "kT = 3 eV": 7.7e-15, "kT = 5 eV": 4e-14, "kT = 10 eV": 1.6e-13}, "agreement": "Its first level, at 8.29 eV, is 2% below ωB97M-V's vertical ionisation energy without its spin–orbit shift. Its peak is 12% above that on Hartree–Fock's levels, and its rate at kT = 3 eV is 24% above theirs."}, "in_ωB97M-V": {"dipole_moment_D": 2.75, "mean_polarisability_Å³": 17.7}, "atoms_in_ωB97X-D3(BJ)_Å": "Mo 0.000 0.000 0.000; I 2.462 -0.017 0.758; I -1.099 1.730 -1.561", "run_times": ["ωB97X-D3(BJ) relaxations of a neutral species, with its vibrations, and its single points in four functionals and with spin–orbit coupling, and its ions at that structure, its Hartree–Fock orbitals and its dipole in small fields, in PySCF (3 atoms): 843 s on 4 vCPUs (AMD EPYC).", "ωB97X-D3(BJ) single points of a neutral and its cation, with the neutral's Hartree–Fock orbitals and G0W0 levels, in PySCF (3 atoms): 79 s on 4 vCPUs (Intel Xeon)."]}